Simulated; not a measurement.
{"formula": "Nb3SeIBr3Cl3", "space_group": "P3m1", "property": "Bader charges", "method": {"name": "r²SCAN+rVV10, with Bader's analysis of the density", "program": "our DFT code", "known_error": "In our tests on over 100 crystals, our DFT code's and VASP's mean charges of an element differed by 0.01 e in the median, and by about 0.3 e at most, in perchlorates, where our DFT code's match a calculation with all the electrons."}, "notes": ["A Bader charge is not an oxidation state: in a salt it's usually smaller, and in an alloy it also counts how the atoms share the space.", "Our own script averages the atoms' charges, and gives any maximum of the density on a bond between two like atoms of a non-metal or metalloid to those atoms.", "The values leave out spin–orbit coupling."], "caution": "The crystal's structure or ground state is in some doubt; see the notes after the results.", "values": {"mean_charges_e": {"Nb": 1.53, "Se": -0.68, "I": -0.45, "Br": -0.57, "Cl": -0.59}, "mean_basin_volumes_Å3": {"Nb": 13.8, "Se": 28.7, "I": 37.1, "Br": 31.4, "Cl": 26.6}}, "structure": {"cell": {"a": 7.133, "c": 6.388}, "sites": [["Nb", "3d", 0.1338, 0.8662, 0], ["Se", "1a", 0, 0, 0.2986], ["I", "1b", "1/3", "2/3", 0.739], ["Br", "3d", 0.502, 0.498, 0.22], ["Cl", "3d", 0.8375, 0.1625, 0.7574]], "relaxed_in": "r²SCAN+rVV10", "starting_structure": "a calculated one from the Open Quantum Materials Database"}, "ground_state": {"method": "r²SCAN+rVV10", "program": "our DFT code", "energy_above_hull_meV_per_atom": 0, "magnetic_order": "none"}, "notes_on_the_results": {"notes": ["The remaining notes are on the crystal's structure and ground state.", "At its size, the gap in r²SCAN+rVV10 is typically 20 to 40% too narrow, by our tests, and can be under half the real one."]}, "run_times": {"this_property": ["Our DFT code, r²SCAN+rVV10 single point with Bader charges (11 atoms, 162 k-points): 42 s on 4 vCPUs (Intel Xeon)."]}}